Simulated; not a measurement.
{"formula": "ZrRu3Al2", "space_group": "P4/mmm", "property": "relaxed structure and formation energy", "method": {"name": "r²SCAN", "program": "dft", "known_error": "On alloys and other crystals with few anions or none in our tests, it missed measured formation enthalpies by 0.05 eV per atom and volumes by 1.5% on average. Its competing phases and elements may have used any of our builds. Put on one zero, their energies agreed within 0.13 meV per atom in nine of ten, but about one magnetic run in fifty ended in another state."}, "notes": ["A learned potential took the relaxation's first steps, and DFT finished it. No distortion of lower symmetry was looked for, except any that an order of spins or orbitals brings, so the crystal may be unstable against one.", "The hull is built from a list of measured and predicted phases of these elements, in the same method. Most of those were relaxed by a learned potential and then loosely by DFT, which in a few left the potential's cell as it was.", "In our tests the cohesive energies of 22 transition metals missed by 0.4 eV per atom on average, and a compound carries its elements' errors in proportion.", "The states at the Fermi level are averaged over about 0.1 eV.", "A label such as Ru1 counts that element's sites, in the structure's order.", "The formation energy is relative to ω-Zr (lower in r²SCAN than its usual form), hcp Ru and fcc Al.", "Our list of phases has no other structure of this formula, so none was compared."], "structure": {"cell": {"a": 3.112, "c": 9.08}, "sites": [["Zr", "1a", 0, 0, 0], ["Ru", "1d", 0.5, 0.5, 0.5], ["Ru", "2h", 0.5, 0.5, 0.1806], ["Al", "2g", 0, 0, 0.343]], "relaxed_in": "r²SCAN", "before_relaxation": {"source": "a calculated one from the Alexandria database", "space_group": "P4/mmm", "cell": {"a": 3.141, "c": 9.109}, "sites": [["Zr", "1a", 0, 0, 0], ["Ru", "1d", 0.5, 0.5, 0.5], ["Ru", "2h", 0.5, 0.5, 0.1806], ["Al", "2g", 0, 0, 0.343]]}}, "values": {"formation_energy_eV_per_atom": -0.689, "energy_above_hull_meV_per_atom": 45, "cohesive_energy_eV_per_atom": 5.98, "band_gap_eV": 0.0, "states_at_fermi_level_per_eV_per_atom": 0.61, "unenhanced_sommerfeld_coefficient_mJ_per_K2_per_mol_of_atoms": 1.43, "density_g_per_cm3": 8.47, "volume_Å3_per_atom": 14.66, "magnetic_order": "none", "dimensions_of_bonding": 3, "is_polar": false, "nearest_neighbours_Å": {"Ru–Al": 2.62, "Zr–Ru": 2.74}, "neighbours": {"Zr": "8 Ru at 2.74 Å, 4 Zr at 3.11 Å and 2 Al at 3.11 Å", "Ru1": "8 Al at 2.62 Å and 6 Ru (2 at 2.90 and 4 at 3.11 Å)", "Ru2": "4 Al at 2.65 Å, 4 Zr at 2.74 Å and 5 Ru (1 at 2.90 and 4 at 3.11 Å)", "Al": "8 Ru (4 at 2.62 and 4 at 2.65 Å), 5 Al (1 at 2.85 and 4 at 3.11 Å) and 1 Zr at 3.11 Å"}, "lowest_mixture_of_other_formulas": [{"formula": "ZrRu4Al3", "space_group": "P4/mmm", "share_of_atoms": 0.833, "formation_energy_eV_per_atom": -0.73, "structure_is_from": "Alexandria"}, {"formula": "Zr3Ru4Al", "space_group": "R-3m", "share_of_atoms": 0.167, "formation_energy_eV_per_atom": -0.751, "structure_is_by_analogy": true}], "energy_above_that_mixture_meV_per_atom": 45}, "notes_on_the_results": {"notes": ["No lower state came from starting with parallel or opposed spins."]}, "run_times": {"relaxation_and_ground_state": ["The learned potential PET-MAD, first guess at the structure, which DFT may not use (6 atoms): 11 s on 4 vCPUs (AMD EPYC).", "r²SCAN single point, 12 runs: from 5 s (6 atoms, 392 k-points, light settings) to 18 s (12 atoms, 200 k-points, spin-polarised, light settings) on 4 vCPUs (AMD EPYC), summing to 1.9 min.", "r²SCAN relaxation (6 atoms, 432 k-points, 5 steps): 9 s on 4 vCPUs (AMD EPYC).", "r²SCAN single point with band energies (6 atoms, 486 k-points, bands at 234 k-points): 19 s on 4 vCPUs (AMD EPYC).", "Together these used 10 vCPU-minutes."]}}